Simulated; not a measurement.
{"formula": "CuZrS3", "space_group": "P2_1/m", "property": "magnetic ground state among collinear orders", "method": {"name": "r²SCAN", "program": "dft", "known_error": "On insulators without a U in our tests, it told rightly whether a magnet has a net moment or is an antiferromagnet in 124 of 135, missed measured ordered moments by 0.4 μB on average, and gave an order to 9 of 22 that really have none. Its competing phases and elements may have used any of our builds. Put on one zero, their energies agreed within 0.13 meV per atom in nine of ten, but about one magnetic run in fifty ended in another state."}, "notes": ["The moments are spins alone, and a site's is that within a sphere whose radius is about 0.4 of its atom's shortest bond.", "A label such as S2 counts that element's sites, in the structure's order."], "caution": "Some of these results are doubtful; see the notes after them.", "structure": {"cell": {"a": 3.619, "b": 8.04, "c": 6.127, "beta": 98.81}, "sites": [["Cu", "2a", 0, 0, 0], ["Zr", "2e", 0.2576, 0.25, 0.5089], ["S", "2e", 0.8547, 0.25, 0.8287], ["S", "4f", 0.2969, 0.5587, 0.6938]], "relaxed_in": "r²SCAN", "starting_structure": "a calculated one from the Alexandria database"}, "values": {"magnetic_order": "antiferromagnetic", "kind_of_order_is_decided_in_this_method": true, "net_moment_μB_per_formula_unit": 0.0, "site_moments_μB": {"Cu": [0.31, -0.31], "S2": [0.05, -0.05]}, "list_of_orders": [{"order": "the ground state's order (spins opposed in none of the Cu–Cu pairs at 3.61 Å, all at 4.02 Å and all at 6.13 Å)", "energy_meV_per_magnetic_atom": -20}, {"order": "spins opposed in all of the Cu–Cu pairs at 3.61 Å, all at 4.02 Å and none at 6.13 Å", "energy_meV_per_magnetic_atom": -18.2}, {"order": "spins opposed in half of the Cu–Cu pairs at 3.61 Å, all at 4.02 Å and all at 6.13 Å", "energy_meV_per_magnetic_atom": -16.8}, {"order": "spins opposed in none of the Cu–Cu pairs at 3.61 Å, all at 4.02 Å and none at 6.13 Å", "energy_meV_per_magnetic_atom": -16.7}, {"order": "parallel spins", "energy_meV_per_magnetic_atom": 0}]}, "ground_state": {"method": "r²SCAN", "program": "dft", "energy_above_hull_meV_per_atom": 83}, "notes_on_the_results": {"notes": ["By their coarse meshes of k-points, the list's energies can be several meV off.", "Spins are parallel out to 3.62 Å, and opposed in all of the Cu–Cu pairs at 4.02 Å and in all at 5.41 Å.", "This is the lowest state found from 15 collinear starts. The list's distances and energies, per Cu, are from rougher runs with fewer k-points, on the structure relaxed from parallel spins. With the two compared states relaxed and with the full k-points, this state lies 22 meV per Cu below parallel spins. The list leaves out further states, from −16.3 up.", "Calculated moments can open a gap as narrow as this crystal's in one that is really a metal, as r²SCAN's do in TaSe₂, though a real gap may also be wider."]}}